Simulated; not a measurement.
{"step": "NH* → H* + N*", "covered_by": "Al*, 13 in the cell, or 14.3 a nm²", "face": "CoAl(110)", "about": "Part of a network of reactions for the thermal atomic layer deposition of CoAl on itself. The slab was cut from the crystal at rev-vdW-DF2's lattice (a = 2.839 Å), and is 6.2 Å thick, with its lowest 50% of atoms held and Al and Co outermost. It's the face that NiAl and RhAl have lowest in rev-vdW-DF2, and its surface energy is 5% above that of CoAl's own lowest, (210), at the middle of the film's range of chemical potentials. In rev-vdW-DF2's tests of this slab with Cl, CO and an adatom, a finer k-mesh than the energies' moved an energy of adsorption by up to 0.02 eV (0.8%), a wider cell (where the site was the same) by 0.006 eV (0.3%), and more held layers by 0.04 eV (1.9%), where the percentages are of those energies' mean size. The clean slab has no moment in rev-vdW-DF2, but r²SCAN+rVV10 has a magnetic state that is 41 meV an atom lower, which isn't used.", "method": "Plane-wave PAW DFT in our DFT code. rev-vdW-DF2 made the structures and vibrations, from starts that learned potentials proposed, and r²SCAN+rVV10, optB88-vdW and RPBE are single points on those structures. optB88-vdW is close kin to rev-vdW-DF2, so their agreement shows little. RPBE has no dispersion, so it binds large fragments too weakly, to the slab and to each other. A star marks what is adsorbed. Energies are electronic, with no zero-point energy unless they say so. PET-MAD ran with D3 dispersion. The slab is Al32Co32, with its lowest 32 atoms held, in a cell of 0.91 nm² by 25 Å, with a dipole correction. Its k-mesh is 2×2 shifted for structures and 3×3 shifted for energies, which are extrapolated from a Gaussian smearing of 0.2 eV. Each energy had a search for lower electronic states. rev-vdW-DF2's also tested for a magnet, and the other methods have spin only where it found one. In a bond or a structure the slab's atoms are marked (s) and the layer's (l), and z is from the slab's highest atom under the layer alone. Atoms count as bonded within 1.22 times the sum of their covalent radii plus 0.1 Å, and hollows of different stacking aren't told apart. Wavenumbers are with the slab held still, so by the reduced mass the stretch of a bond to one of its atoms is too low, by up to about half where that atom is much the lighter. The layer is held still too, so the stretch of a heavy atom's bond to one of its light atoms can be several times too low. The layer serves as the surface. Its atoms stay near their places in the lowest arrangement found in which all touch the slab, and none of the slab's moves by over about 1.8 Å. Each energy is taken against that layer alone. Whatever the equation names is added to the whole layer. Whether such a layer would form, or last at a process's temperature, isn't tested here. Each reactant and product is at its lowest found, in a cell of its own with the whole layer.", "the_layer_alone_in_rev-vdW-DF2": {"copies_by_their_bonds": {"Al to 2 Al and 2 Co": 8, "Al to 2 Al": 3, "no bond to the slab": 2}, "contacts_of_bonding_length_between_copies": {"Al–Al": 30}}, "search": "The learned potential PET-MAD began 18 scans and 40 guesses with the bonds half made, and refined the lowest. DFT tried 1 of its lowest paths, and a lower one may exist. Moves between sites are taken to be faster than the step.", "known_errors": ["Against 15 barriers of small molecules on Ru, Rh, Ir and NiAl, derived from measurements (three are those of functionals that match molecular beams, one of them RPBE), the mean absolute error was 0.41 eV (46% of the mean size) in rev-vdW-DF2, 0.50 (55%) in r²SCAN+rVV10, 0.35 (39%) in optB88-vdW and 0.16 (18%) in RPBE. On average rev-vdW-DF2 put the 7 from the gas 0.56 eV (77%) too low, the 5 splittings on the surface 0.29 eV (31%) too low and the 3 recombinations 0.28 eV (22%) too high. In rev-vdW-DF2, 29 differences between them of over 0.2 eV (0.87 on average) were 58% off, and 86% had the right sign. So rev-vdW-DF2 missed our pass mark (0.2 eV and 25%, with differences under 50% off and 85% right in sign). RPBE met it. Trends between faces are barely tested. No measured case had a halogen, a precursor or a large ligand, or was on Mo or a silicide.", "That check is of clean faces. Among spectators only two values were checked, water's binding among O on Ru and CO's barrier to burning among O on Rh (with 0.44 of a layer, against the measured 0.5), and the mean absolute error was 0.18 eV (20% of the mean size) in rev-vdW-DF2, 0.33 (37%) in r²SCAN+rVV10, 0.18 (21%) in optB88-vdW and 0.27 (30%) in RPBE. These are too few for a pass.", "A lower arrangement may exist. A fragment that is no step's reactant has seldom had such a start.", "Of 161 random states and tops on covered faces, a search twice as long from another seed found one lower by over 0.1 eV for 29 (18%), by 1.12 eV at most, and only a higher one for 25. It found one for 1 of the 2 that had none.", "In 14 random cases with no spin in the narrower cells, VASP's r²SCAN+rVV10 gave the saddles' heights over their two ends within 0.008 eV of this program's on average (1.0% of their mean size), and 0.04 eV at worst."], "outcome": "The top is a saddle that was converged on DFT's forces, with a negative curvature along its mode. DFT relaxations from its two sides gave the structures before and after it. Those could stop at 0.05 eV/Å, so either may be a shelf and no true minimum.", "top_above_the_reactants_eV": {"covered": {"rev-vdW-DF2": 1.71, "r²SCAN+rVV10": 1.8, "optB88-vdW": 1.73, "RPBE": 1.72, "range": "0.09 eV, 5% of their mean size (0.09 eV without RPBE)"}, "clean": {"rev-vdW-DF2": 1.39, "r²SCAN+rVV10": 1.47, "optB88-vdW": 1.43, "RPBE": 1.42}}, "top_above_the_products_eV": {"covered": {"rev-vdW-DF2": 1.78, "r²SCAN+rVV10": 1.77, "optB88-vdW": 1.94, "RPBE": 1.81, "range": "0.17 eV, 9% of their mean size (0.17 eV without RPBE)"}, "clean": {"rev-vdW-DF2": 1.57, "r²SCAN+rVV10": 1.77, "optB88-vdW": 1.55, "RPBE": 1.44}}, "reaction_energy_eV": {"covered": {"rev-vdW-DF2": -0.08, "r²SCAN+rVV10": 0.03, "optB88-vdW": -0.2, "RPBE": -0.09, "range": "0.23 eV, of values near zero (0.23 eV without RPBE)", "signs": "too near zero to tell"}, "clean": {"rev-vdW-DF2": -0.18, "r²SCAN+rVV10": -0.3, "optB88-vdW": -0.12, "RPBE": -0.02}}, "rise_of_the_top_from_the_clean_face_eV": {"rev-vdW-DF2": -0.48, "r²SCAN+rVV10": -0.45, "optB88-vdW": -0.61, "RPBE": -0.54, "range": "0.16 eV, 31% of their mean size (0.16 eV without RPBE)", "signs": "agree"}, "rates": {"about": "By transition-state theory, at kT/h over the highest in free energy of the top and the two sides, with no tunnelling, diffusion or count of equivalent paths. Where two fragments meet, a constant is per site, and is to be multiplied by both coverages. The adsorbate's atoms vibrate harmonically on a rigid slab, with imaginary modes and those under 50 cm⁻¹ raised to that, which understates the entropy of what is loosely bound. They leave out the layer's own vibrations and the entropy of its arrangements.", "°C": [200, 300, 400], "forward": {"rev-vdW-DF2_zero_point_change_to_the_top_eV": -0.2, "rev-vdW-DF2_prefactor_over_the_top_at_300_°C_per_s": "1.1e+13", "log10_rate_constant_per_s": {"rev-vdW-DF2": [-3.2, -0.3, 1.8], "r²SCAN+rVV10": [-4.1, -1.0, 1.1], "optB88-vdW": [-3.4, -0.5, 1.6], "RPBE": [-3.3, -0.4, 1.7], "range": [0.9, 0.7, 0.7], "range_without_RPBE": [0.9, 0.7, 0.7]}}, "backward": {"rev-vdW-DF2_zero_point_change_to_the_top_eV": -0.06, "rev-vdW-DF2_prefactor_over_the_top_at_300_°C_per_s": "5.8e+12", "log10_rate_constant_per_s": {"rev-vdW-DF2": [-5.6, -2.4, -0.1], "r²SCAN+rVV10": [-5.5, -2.3, 0.0], "optB88-vdW": [-7.3, -3.7, -1.3], "RPBE": [-5.9, -2.6, -0.3], "range": [1.8, 1.4, 1.3], "range_without_RPBE": [1.8, 1.4, 1.3]}}}, "in_rev-vdW-DF2": {"apart": {"NH*": "N to 3 Al", "H*": "H to 1 Al", "N*": "N to 4 Al"}, "along_the_path": {"before": {"eV_against_the_top_on_the_structures_mesh": -1.71, "parting_N1–H2_Å": 1.03, "bonded": "N to 3 Al"}, "top": {"eV_against_the_top_on_the_structures_mesh": 0.0, "parting_N1–H2_Å": 1.56, "bonded": "N to 3 Al; H to 1 Al"}, "after": {"eV_against_the_top_on_the_structures_mesh": -1.07, "parting_N1–H2_Å": 2.78, "bonded": "N to 3 Al; H to 2 Al"}}, "at_the_top": {"bonds_to_the_slab_Å": {"N1–Al(l)": [1.86, 1.9, 1.94], "H2–Al(l)": [1.89]}, "bader_charge_e": -2.47, "bader_charges_e": {"N1": -2.13, "H2": -0.34}, "work_function_eV": {"the_layer_alone": 4.09, "with_it": 4.08}, "wavenumbers_cm-1": "1451i 374 493 535 671 1032", "structure_Å": "N1 0.00 0.00 3.02; H2 -0.02 -1.55 3.14; Al(l) 1.01 1.53 3.32; Al(l) -1.40 0.85 2.06; Al(l) 1.31 -0.93 1.94"}}, "notes_on_the_results": {"doubts": ["N* moves an atom of the slab or the layer by 0.79 Å, so it doesn't simply lie on the face as that was cut."]}, "run_times": ["a search for a fragment's layers with the learned potential PET-MAD (84 atoms): 1,540 s on 16 vCPUs (AMD EPYC).", "anneals by molecular dynamics, and relaxations with a learned potential, and not DFT (77 atoms): 107 s on one shared H100.", "relaxations with a learned potential, and not DFT (77 atoms): 1 s on one shared H100.", "rev-vdW-DF2 relaxation of a slab in our DFT code, 5 runs (77 atoms): 40 to 51 s each on 16 vCPUs (AMD EPYC).", "rev-vdW-DF2 single point on a slab in our DFT code, with a search for lower electronic states, 4 runs (77 to 79 atoms): 25 to 481 s each on 16 vCPUs (AMD EPYC).", "a search for a fragment's poses with the learned potential PET-MAD (79 atoms): 233 s on 16 vCPUs (Intel Xeon).", "a search for a step's saddles with the learned potential PET-MAD (79 atoms): 689 s on 16 vCPUs (Intel Xeon).", "rev-vdW-DF2 search for a saddle and its ends in our DFT code, with the learned potential PET-MAD choosing the steps (79 atoms): 336 s on 16 vCPUs (AMD EPYC).", "r²SCAN+rVV10 single point on a slab in our DFT code, with a search for lower electronic states, 2 runs (77 to 79 atoms): 100 to 115 s each on 16 vCPUs (AMD EPYC).", "optB88-vdW single point on a slab in our DFT code, with a search for lower electronic states, 2 runs (77 to 79 atoms): 29 to 33 s each on 16 vCPUs (AMD EPYC).", "RPBE single point on a slab in our DFT code, with a search for lower electronic states, 2 runs (77 to 79 atoms): 29 to 34 s each on 16 vCPUs (AMD EPYC).", "rev-vdW-DF2 force constants of an adsorbate by finite differences in our DFT code (79 atoms): 187 s on 16 vCPUs (Intel Xeon)."]}